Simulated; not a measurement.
{"material": "Ta₃Au on O-terminated diamond(001)", "family": "contacts to diamond", "design": {"semiconductor": "diamond", "face": "(001)", "contact": "Ta3Au", "termination": "O"}, "name": "Ta₃Au on O-terminated diamond(001)", "semiconductor": "diamond", "semiconductor_face": "(001)", "contact": "Ta3Au", "contact_structure": "relaxed from COD 1510309", "contact_space_group": "Pm-3n", "spin": "none, so any magnetic order is left out", "terminating_element": "O", "segregated_element": null, "method": "Periodic cells of alternating semiconductor and contact, each with two interfaces and its own orientation of the contact, which takes the strain. The learned potential PET-MAD chose each cell's endings and arrangement. Our DFT code then relaxed all but the semiconductor's middle in r²SCAN (PAW, 480 eV). A barrier joins r²SCAN's Fermi level to the bulk's HSE06 band edges through the electrostatic potential in that middle, with spin–orbit coupling in the valence edge. It and the interface energy are means of the cell's two interfaces. The interface energy is against the bulk semiconductor and the strained contact, whose strain energy is the learned potential's, at the chemical potentials given, which are in the middle of any range that is left free, and against the pure element for any added atoms. That with no reservoir has each cell at the potentials that favour it least, of those that the two crystals allow. A relaxation has settled once its forces are under 0.12 eV/Å and the next step promises under 0.03 eV, or once they are under 0.35 eV/Å and two steps have gained under 0.03 eV.", "check_against_measurements": {"summary": "This method failed its comparison with measurements on such contacts. Against published hole barriers of 38 contacts on bare or terminated diamond, it was 0.62 eV off (root mean square), and 0.31 eV too high on average. The difference between two contacts or terminations was 0.66 eV off, which ties with the 0.67 eV of predicting none. Compounds and interface energies are unchecked. That comparison came before terminated faces were made to keep their order, and a rerun of most of those cases was no better. The calculated gap is 5.30 eV, against a measured 5.47 (as quoted by Baumann and Nemanich, Journal of Applied Physics 83, 2072, 1998). So these values are this method's, and aren't known to be a real contact's.", "properties": {}}, "notes": ["with one cell, the barrier is that of the arrangement found, and another search could give a different one", "the interface energy includes the added atoms' binding, against their own gas or crystal, so it can be negative", "every interface is clean and at 0 K; the search lets the outer 3 to 4 Å of each crystal mix, which for a reactive metal can take up most or all of the contact, as that may be only 11 Å thick", "the search is short and can miss the lowest arrangement, and the barriers have no image lowering or band bending", "the k-mesh is shifted to leave out the zone's centre, so states at a band's very edge aren't sampled; a negative barrier means that the Fermi level lies in the band, and its size is rough", "VASP supplied the band edges' small steps from the k-mesh to the true extrema, and the spin–orbit shift", "each face has one terminating atom for each of its outer atoms, and the search favoured arrangements that keep that layer on it under the contact"], "electron_barrier_eV": 2.98, "hole_barrier_eV": 2.31, "hse06_band_gap_eV": 5.3, "interface_energy_J_per_m2": -4.04, "interface_energy_with_no_reservoir_J_per_m2": -4.02, "values_are": "means over the cells", "cells_without_a_result": 0, "barrier_standard_error_eV": 0.52, "barrier_standard_error_is": "from the 0.52 eV by which such a contact's cells usually scatter", "chemical_potentials_against_the_elements_eV": {"C": 0.0, "Ta": -0.04, "Au": -0.12}, "cells": [{"contact_face": "(110)", "contact_strains_percent": [2.5, -3.3], "area_angstrom2": 38.0, "formula": "C132Au6O12Ta21", "electron_barrier_eV": 2.98, "hole_barrier_eV": 2.31, "interface_energy_J_per_m2": -4.04, "rough_electron_barriers_at_the_semiconductors_upper_and_lower_faces_from_the_field_in_its_middle_eV": [3.04, 2.92], "k_mesh": [6, 4, 1], "largest_force_eV_per_angstrom": 0.255, "relaxation_settled": true, "thickest_mixed_layer_angstrom": 0.0, "contact_atoms": 27, "contact_atoms_over_3.6_angstrom_from_the_semiconductors": 20, "structure_from_the_learned_potential": {"lattice_angstrom": [[5.035, 0.0, 0.0], [0.0, 7.553, 0.0], [0.006, -2.77, 34.882]], "species": ["Ta", "Ta", "Au", "Au", "Ta", "Ta", "Ta", "O", "O", "O", "O", "O", "O", "C", "C", "C", "C", "C", "C", "C", "C", "C", "C", "C", "C", "C", "C", "C", "C", "C", "C", "C", "C", "C", "C", "C", "C", "C", "C", "C", "C", "C", "C", "C", "C", "C", "C", "C", "C", "C", "C", "C", "C", "C", "C", "C", "C", "C", "C", "C", "C", "C", "C", "C", "C", "C", "C", "C", "C", "C", "C", "C", "C", "C", "C", "C", "C", "C", "C", "C", "C", "C", "C", "C", "C", "C", "C", "C", "C", "C", "C", "C", "C", "C", "C", "C", "C", "C", "C", "C", "C", "C", "C", "C", "C", "C", "C", "C", "C", "C", "C", "C", "C", "C", "C", "C", "C", "C", "C", "C", "C", "C", "C", "C", "C", "C", "C", "C", "C", "C", "C", "C", "C", "C", "C", "C", "C", "C", "C", "C", "C", "C", "C", "C", "C", "O", "O", "O", "O", "O", "O", "Ta", "Ta", "Ta", "Ta", "Ta", "Ta", "Au", "Au", "Ta", "Ta", "Ta", "Ta", "Ta", "Ta", "Au", "Au", "Ta", "Ta", "Ta", "Ta"], "cartesian_positions_angstrom": [[5.031, 6.735, -13.748], [2.516, 1.159, -13.571], [5.038, 2.243, -12.915], [2.515, 5.877, -12.799], [5.032, 4.846, -11.514], [5.036, 0.103, -11.208], [2.516, 2.55, -11.186], [1.179, 6.275, -10.209], [3.853, 6.278, -10.208], [1.221, 3.792, -10.175], [3.813, 3.782, -10.171], [3.762, 1.285, -10.125], [1.272, 1.283, -10.12], [0.822, 6.287, -8.855], [4.213, 6.283, -8.856], [0.82, 3.767, -8.834], [4.219, 3.776, -8.83], [4.208, 1.274, -8.806], [0.827, 1.276, -8.8], [1.177, 5.035, -8.037], [3.854, 5.04, -8.029], [1.179, 7.552, -8.027], [3.855, 7.546, -8.037], [3.861, 2.524, -8.016], [1.187, 2.523, -8.005], [2.509, 5.038, -7.212], [2.519, -0.001, -7.208], [2.529, 2.52, -7.193], [5.032, 7.546, -7.051], [5.037, 5.035, -7.049], [5.038, 2.524, -7.035], [2.515, 6.294, -6.283], [2.521, 3.782, -6.277], [2.518, 1.259, -6.28], [0.007, 1.258, -6.19], [5.037, 6.291, -6.191], [5.038, 3.779, -6.185], [3.765, 6.291, -5.343], [3.767, 1.256, -5.348], [1.27, 6.292, -5.344], [3.768, 3.775, -5.341], [1.277, 1.253, -5.335], [1.272, 3.78, -5.338], [3.765, 0.001, -4.45], [3.768, 2.515, -4.45], [1.27, 2.518, -4.445], [1.27, 5.039, -4.446], [1.271, 7.542, -4.446], [3.764, 5.032, -4.447], [2.518, 0.0, -3.561], [2.518, 2.518, -3.561], [2.518, 5.036, -3.561], [0.0, 0.0, -3.561], [0.0, 2.518, -3.561], [0.0, 5.036, -3.561], [2.518, 1.259, -2.67], [2.518, 3.777, -2.67], [2.518, 6.294, -2.67], [0.0, 1.259, -2.67], [0.0, 3.777, -2.67], [5.036, 6.294, -2.67], [3.777, 6.294, -1.78], [3.777, 1.259, -1.78], [3.777, 3.777, -1.78], [1.259, 6.294, -1.78], [1.259, 1.259, -1.78], [1.259, 3.777, -1.78], [3.777, 7.553, -0.89], [3.777, 2.518, -0.89], [3.777, 5.036, -0.89], [1.259, 7.553, -0.89], [1.259, 2.518, -0.89], [1.259, 5.036, -0.89], [0.0, 5.036, 0.0], [0.0, 0.0, 0.0], [0.0, 2.518, 0.0], [2.518, 5.036, 0.0], [2.518, 0.0, 0.0], [2.518, 2.518, 0.0], [0.0, 6.294, 0.89], [0.0, 1.259, 0.89], [0.0, 3.777, 0.89], [2.518, 6.294, 0.89], [2.518, 1.259, 0.89], [2.518, 3.777, 0.89], [1.259, 3.777, 1.78], [1.259, 6.294, 1.78], [1.259, 1.259, 1.78], [3.777, 3.777, 1.78], [3.777, 6.294, 1.78], [3.777, 1.259, 1.78], [1.259, 5.036, 2.67], [1.259, 7.553, 2.67], [1.259, 2.518, 2.67], [3.777, 5.036, 2.67], [3.777, 7.553, 2.67], [3.777, 2.518, 2.67], [2.518, 2.518, 3.561], [2.518, 5.036, 3.561], [2.518, 0.0, 3.561], [5.036, 2.518, 3.561], [5.036, 5.036, 3.561], [5.036, 0.0, 3.561], [0.005, 1.258, 4.442], [0.002, 6.295, 4.445], [0.003, 3.776, 4.445], [2.515, 1.26, 4.451], [2.516, 6.296, 4.455], [2.518, 3.774, 4.451], [3.792, 1.264, 5.33], [1.247, 1.264, 5.34], [1.246, 6.298, 5.341], [3.789, 3.78, 5.334], [3.789, 6.298, 5.334], [1.249, 3.782, 5.34], [3.791, 2.514, 6.22], [1.247, 2.518, 6.229], [3.79, 5.039, 6.223], [1.242, 0.01, 6.226], [3.792, 0.01, 6.219], [1.245, 5.039, 6.23], [2.522, 2.512, 7.065], [2.518, 5.036, 7.066], [2.519, 0.014, 7.064], [5.032, 2.514, 7.166], [-0.004, 0.012, 7.165], [5.033, 5.04, 7.162], [2.519, 3.756, 7.912], [2.514, 6.321, 7.909], [2.518, 1.263, 7.945], [5.041, 3.772, 8.081], [5.034, 6.31, 8.079], [5.037, 1.259, 8.112], [1.342, 3.767, 8.891], [3.698, 3.765, 8.886], [3.693, 6.31, 8.89], [1.338, 6.317, 8.888], [3.698, 1.26, 8.937], [1.339, 1.262, 8.938], [3.33, 5.041, 9.626], [1.708, 5.049, 9.629], [1.694, 2.518, 9.753], [3.348, 2.516, 9.751], [1.696, 7.555, 9.76], [3.338, 7.552, 9.761], [3.748, 5.014, 10.936], [1.302, 5.021, 10.945], [1.245, 7.533, 11.089], [3.784, 7.53, 11.092], [3.746, 2.561, 11.092], [1.29, 2.564, 11.092], [5.034, 6.104, 12.041], [2.524, 3.965, 12.201], [1.26, 1.275, 12.763], [3.766, 1.266, 12.768], [5.029, 4.244, 14.065], [2.511, 5.899, 14.09], [5.029, 7.051, 14.755], [2.512, 3.068, 14.833], [5.03, 2.176, 15.662], [2.511, 0.371, 15.708], [3.781, 5.07, 16.637], [1.263, 5.072, 16.638], [5.034, 0.365, 17.549], [2.514, 2.179, 17.585], [2.518, 6.97, 18.523], [5.03, 3.136, 18.396], [5.035, 5.935, 19.319], [2.515, 4.19, 19.366], [3.787, 1.302, 20.348], [1.258, 1.307, 20.339]]}, "structure_relaxed_in_r2scan": {"lattice_angstrom": [[5.035, 0.0, 0.0], [0.0, 7.553, 0.0], [-0.0, -2.672, 34.878]], "species": ["Ta", "Ta", "Au", "Au", "Ta", "Ta", "Ta", "O", "O", "O", "O", "O", "O", "C", "C", "C", "C", "C", "C", "C", "C", "C", "C", "C", "C", "C", "C", "C", "C", "C", "C", "C", "C", "C", "C", "C", "C", "C", "C", "C", "C", "C", "C", "C", "C", "C", "C", "C", "C", "C", "C", "C", "C", "C", "C", "C", "C", "C", "C", "C", "C", "C", "C", "C", "C", "C", "C", "C", "C", "C", "C", "C", "C", "C", "C", "C", "C", "C", "C", "C", "C", "C", "C", "C", "C", "C", "C", "C", "C", "C", "C", "C", "C", "C", "C", "C", "C", "C", "C", "C", "C", "C", "C", "C", "C", "C", "C", "C", "C", "C", "C", "C", "C", "C", "C", "C", "C", "C", "C", "C", "C", "C", "C", "C", "C", "C", "C", "C", "C", "C", "C", "C", "C", "C", "C", "C", "C", "C", "C", "C", "C", "C", "C", "C", "C", "O", "O", "O", "O", "O", "O", "Ta", "Ta", "Ta", "Ta", "Ta", "Ta", "Au", "Au", "Ta", "Ta", "Ta", "Ta", "Ta", "Ta", "Au", "Au", "Ta", "Ta", "Ta", "Ta"], "cartesian_positions_angstrom": [[5.035, 6.661, -13.666], [2.517, 1.014, -13.536], [5.035, 2.186, -12.885], [2.517, 5.635, -12.776], [5.035, 4.754, -11.588], [5.035, 0.089, -11.167], [2.517, 2.552, -11.274], [1.186, 6.275, -10.196], [3.848, 6.275, -10.198], [1.222, 3.775, -10.163], [3.812, 3.775, -10.164], [3.752, 1.283, -10.118], [1.282, 1.284, -10.117], [0.821, 6.286, -8.853], [4.212, 6.284, -8.855], [0.821, 3.768, -8.839], [4.218, 3.773, -8.841], [4.201, 1.274, -8.806], [0.835, 1.275, -8.804], [1.183, 5.033, -8.032], [3.853, 5.034, -8.03], [1.184, 7.551, -8.023], [3.854, 7.549, -8.026], [3.855, 2.526, -8.011], [1.185, 2.524, -8.008], [2.518, 5.032, -7.214], [2.52, -0.005, -7.211], [2.521, 2.523, -7.198], [5.035, 7.548, -7.042], [5.036, 5.035, -7.045], [5.037, 2.525, -7.03], [2.518, 6.292, -6.285], [2.518, 3.779, -6.278], [2.519, 1.258, -6.282], [0.002, 1.257, -6.183], [5.035, 6.292, -6.186], [5.037, 3.781, -6.179], [3.764, 6.296, -5.343], [3.767, 1.255, -5.34], [1.271, 6.295, -5.343], [3.765, 3.779, -5.339], [1.272, 1.256, -5.338], [1.272, 3.778, -5.338], [3.764, -0.001, -4.449], [3.764, 2.518, -4.452], [1.271, 2.518, -4.451], [1.271, 5.036, -4.452], [1.272, 7.551, -4.45], [3.764, 5.038, -4.452], [2.518, 0.0, -3.561], [2.518, 2.518, -3.561], [2.518, 5.036, -3.561], [0.0, 0.0, -3.561], [0.0, 2.518, -3.561], [0.0, 5.036, -3.561], [2.518, 1.259, -2.67], [2.518, 3.777, -2.67], [2.518, 6.294, -2.67], [0.0, 1.259, -2.67], [0.0, 3.777, -2.67], [5.036, 6.294, -2.67], [3.777, 6.294, -1.78], [3.777, 1.259, -1.78], [3.777, 3.777, -1.78], [1.259, 6.294, -1.78], [1.259, 1.259, -1.78], [1.259, 3.777, -1.78], [3.777, 7.553, -0.89], [3.777, 2.518, -0.89], [3.777, 5.036, -0.89], [1.259, 7.553, -0.89], [1.259, 2.518, -0.89], [1.259, 5.036, -0.89], [0.0, 5.036, 0.0], [0.0, 0.0, 0.0], [0.0, 2.518, 0.0], [2.518, 5.036, 0.0], [2.518, 0.0, 0.0], [2.518, 2.518, 0.0], [0.0, 6.294, 0.89], [0.0, 1.259, 0.89], [0.0, 3.777, 0.89], [2.518, 6.294, 0.89], [2.518, 1.259, 0.89], [2.518, 3.777, 0.89], [1.259, 3.777, 1.78], [1.259, 6.294, 1.78], [1.259, 1.259, 1.78], [3.777, 3.777, 1.78], [3.777, 6.294, 1.78], [3.777, 1.259, 1.78], [1.259, 5.036, 2.67], [1.259, 7.553, 2.67], [1.259, 2.518, 2.67], [3.777, 5.036, 2.67], [3.777, 7.553, 2.67], [3.777, 2.518, 2.67], [2.518, 2.518, 3.561], [2.518, 5.036, 3.561], [2.518, 0.0, 3.561], [5.036, 2.518, 3.561], [5.036, 5.036, 3.561], [5.036, 0.0, 3.561], [0.001, 1.26, 4.445], [-0.0, 6.294, 4.447], [0.001, 3.776, 4.448], [2.517, 1.258, 4.456], [2.517, 6.296, 4.456], [2.518, 3.776, 4.459], [3.791, 1.257, 5.338], [1.245, 1.259, 5.34], [1.246, 6.296, 5.343], [3.791, 3.774, 5.344], [3.789, 6.297, 5.341], [1.245, 3.774, 5.345], [3.792, 2.51, 6.233], [1.245, 2.512, 6.234], [3.791, 5.037, 6.229], [1.247, 0.005, 6.235], [3.79, 0.004, 6.234], [1.245, 5.036, 6.232], [2.518, 2.511, 7.074], [2.519, 5.036, 7.072], [2.519, 0.011, 7.076], [5.036, 2.516, 7.176], [-0.0, 0.006, 7.18], [5.034, 5.033, 7.172], [2.516, 3.763, 7.923], [2.517, 6.312, 7.919], [2.518, 1.259, 7.946], [5.036, 3.77, 8.096], [5.036, 6.297, 8.093], [5.038, 1.264, 8.115], [1.337, 3.767, 8.906], [3.699, 3.765, 8.903], [3.697, 6.306, 8.904], [1.339, 6.307, 8.905], [3.7, 1.257, 8.937], [1.338, 1.258, 8.94], [3.333, 5.041, 9.665], [1.705, 5.043, 9.668], [1.694, 2.512, 9.763], [3.338, 2.509, 9.761], [1.693, 7.552, 9.766], [3.343, 7.553, 9.764], [3.736, 5.024, 10.977], [1.299, 5.025, 10.978], [1.245, 7.536, 11.077], [3.788, 7.536, 11.076], [3.737, 2.549, 11.083], [1.294, 2.55, 11.085], [5.034, 6.117, 12.087], [2.517, 3.941, 12.286], [1.263, 1.267, 12.764], [3.77, 1.266, 12.765], [5.034, 4.228, 14.058], [2.516, 5.897, 14.115], [5.034, 7.055, 14.799], [2.517, 3.032, 14.884], [5.034, 2.15, 15.708], [2.517, 0.364, 15.768], [3.774, 5.051, 16.642], [1.26, 5.051, 16.643], [5.035, 0.354, 17.574], [2.517, 2.185, 17.646], [2.517, 6.95, 18.54], [5.035, 3.141, 18.454], [5.035, 5.946, 19.348], [2.517, 4.202, 19.392], [3.784, 1.278, 20.31], [1.25, 1.279, 20.309]]}}], "run_times": ["structure search with the learned potential PET-MAD, 2 runs (117 to 171 atoms): 873 to 1,126 s each on 16 vCPUs (AMD EPYC, Intel Xeon).", "r²SCAN relaxation in our DFT code (171 atoms): 401 s on 16 vCPUs (AMD EPYC).", "r²SCAN single point in our DFT code (171 atoms): 444 s on 16 vCPUs (AMD EPYC)."]}